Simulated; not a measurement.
{"formula": "KVSbI6", "space_group": "P312", "property": "effective masses", "method": {"name": "r²SCAN+U+rVV10 without spin–orbit coupling or phonons, as the bare bands' conductivity masses, averaged over each edge's carriers at 300 K", "program": "The DFT code and BoltzTraP2 26.3.1"}, "notes": ["A carrier's mass is the harmonic mean over directions.", "The distance to the next band is the least at one k-point, among the states within 0.1 eV of the edge.", "The masses are averaged over magnetic domains.", "Spin–orbit coupling on its heavy atoms can change the masses markedly.", "The moments are held in their order, which a real crystal may have lost at 300 K. Another order, even of nearly the same energy, can halve or double a heavy mass.", "These masses can depend strongly on the U, and with the same U two codes differed by a quarter in one of our tests. Real carriers in such a crystal may hop as small polarons, which are left out.", "The remaining notes are on the crystal's structure and ground state.", "In our tests on five chlorides and bromides, the gap in r²SCAN with a U was up to 1.5 eV too narrow.", "With spin–orbit coupling a gap in r²SCAN+U+rVV10 is usually too narrow, so it needn't be nearer the real one than the gap without.", "r²SCAN+U+rVV10 can choose the wrong magnetic order, or give one to a crystal that really has none."], "caution": "Some of these results are doubtful; see the notes after them.", "values": {"electron_mass_mₑ": 1.1, "electron_masses_by_direction_mₑ": {"in the ab plane": 1.4, "along c": 0.84}, "electron_density_of_states_mass_mₑ": 2.6, "effective_density_of_conduction_states_at_300_K_per_cm3": 1.1e+20, "distance_to_the_next_conduction_band_of_its_spin_eV": 0.01, "hole_mass_mₑ": 3.9, "hole_masses_by_direction_mₑ": {"in the ab plane": 4.9, "along c": 2.8}, "hole_density_of_states_mass_mₑ": 3.0, "effective_density_of_valence_states_at_300_K_per_cm3": 1.3e+20, "distance_to_the_next_valence_band_of_its_spin_eV": 0.04}, "structure": {"cell": {"a": 7.578, "c": 7.412}, "sites": [["K", "1a", 0, 0, 0], ["V", "1d", "1/3", "2/3", 0.5], ["Sb", "1f", "2/3", "1/3", 0.5], ["I", "6l", 0.0162, 0.3747, 0.7288]], "relaxed_in": "r²SCAN+U+rVV10 (U = 1 eV on V)", "starting_structure": "a calculated one from the Alexandria database"}, "ground_state": {"method": "r²SCAN+U+rVV10", "program": "dft", "energy_above_hull_meV_per_atom": 43, "magnetic_order": "antiferromagnetic"}, "notes_on_the_results": {"notes": ["The magnetic cell is twice as large as the crystal's primitive cell. That folds the bands, so the next band can be the same one, brought from another wavevector.", "The remaining notes are on the crystal's structure and ground state.", "The spins lie 7.4 Å or more apart and hardly couple, so they would be paramagnetic at all but the lowest temperatures.", "The ground state's band edges weren't searched for again with spin–orbit coupling, so its gap with that may be too wide."], "on_the_method": {"known_error": "We have no test on magnets or on bands as narrow as its holes', whose masses depend strongly on the functional and the U, and whose real carriers often hop as small polarons."}}, "run_times": {"this_property": ["r²SCAN+U+rVV10 single point with band energies, 6 runs (18 atoms, 90 k-points, spin-polarised): from 1.8 min (bands at 30 k-points) to 10 min (bands at 320 k-points) on 16 vCPUs (Intel Xeon), summing to 33 min.", "BoltzTraP2, band interpolation and Boltzmann transport (18 atoms, 18 bands, 475 irreducible k-points): 13 s on 4 vCPUs (AMD EPYC).", "Together these used 8.7 vCPU-hours."]}}